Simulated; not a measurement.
{"formula": "CePd2In", "space_group": "P6_3/mmc", "property": "plasma frequency and Fermi velocity", "method": {"name": "r²SCAN", "program": "The DFT code and BoltzTraP2 26.3.1", "known_error": "In our tests on 28 metals, its plasma frequencies missed the measured ones by 13% in the median and were mostly too high, most of all in the magnets Fe and FeSn, at 1.7 and 2.6 times the measured."}, "notes": ["BoltzTraP2 interpolated the bands from 11102 irreducible k-points. The sums over the Fermi surface are at 300 K, without spin–orbit coupling, averaged over magnetic domains. The plasma frequency is Drude's, unscreened. All electrons are taken to have one mean free path λ, which isn't calculated. Correlations that make electrons heavier are left out.", "These are the figures of the magnetic order that is given, and can change much with that order.", "Where Ce's 4f states lie at the Fermi level, their correlation can make the real velocity and plasma frequency far lower.", "The remaining notes are on the crystal's structure and ground state.", "r²SCAN leaves the 4f electron of trivalent Ce at the Fermi level, which can make an insulator a metal. A partly filled 4f shell has several states in r²SCAN, and a calculation can end in one that is up to 0.1 eV per atom above the lowest.", "r²SCAN can give a metal moments that are too large, or that the real one lacks, and can choose the wrong order."], "caution": "The crystal's structure or ground state is in some doubt; see the notes after the results.", "structure": {"cell": {"a": 4.641, "c": 9.219}, "sites": [["Ce", "2c", "1/3", "2/3", 0.25], ["Pd", "4f", "1/3", "2/3", 0.5804], ["In", "2a", 0, 0, 0]], "relaxed_in": "r²SCAN", "starting_structure": "a measured one from the Crystallography Open Database"}, "values": {"plasma_frequency_eV": 3.96, "rms_fermi_velocity_1e5_m_per_s": 4.48, "resistivity_times_mean_free_path_1e-16_ohm_m2": 15.2, "lowest_plasma_frequency_eV": 2.98, "highest_plasma_frequency_eV": 4.36, "resistivity_times_mean_free_path_along_best_axis_1e-16_ohm_m2": 12.8, "resistivity_times_mean_free_path_along_worst_axis_1e-16_ohm_m2": 24.7}, "ground_state": {"method": "r²SCAN", "program": "dft", "energy_above_hull_meV_per_atom": 3, "magnetic_order": "antiferromagnetic", "kind_of_order_is_decided_in_this_method": false}, "notes_on_the_results": {"notes": ["The plasma frequency is 4.36 eV in the ab plane and 2.98 along c, with a root mean square of 3.96. On their own k-mesh, these sums have 0.64 states per eV and atom at the Fermi level.", "The resistivity times λ is 12.8 × 10⁻¹⁶ Ω m² in the ab plane and 24.7 along c, with a harmonic mean of 15.2.", "The remaining notes are on the crystal's structure and ground state.", "Learned potentials relaxed some other structures of this formula and put them higher, and DFT didn't calculate them, so one may still be lower.", "The magnetic order is undecided, since the lowest states are too close to rank with confidence."]}, "run_times": {"this_property": ["r²SCAN single point with band energies, 53 runs (16 atoms, 288 k-points, spin-polarised): from 3.6 min (bands at 69 k-points) to 7.8 min (bands at 370 k-points) on 16 vCPUs (AMD EPYC), summing to 4.9 h.", "BoltzTraP2, band interpolation and Boltzmann transport, 4 runs (16 atoms): from 5 s (24 bands, 69 irreducible k-points) to 16 s (26 bands, 1,234 irreducible k-points) on 4 vCPUs (AMD EPYC), summing to 34 s.", "BoltzTraP2, band interpolation and Boltzmann transport, 2 runs (16 atoms, 26 bands): 1.7 min (3,554 irreducible k-points) and 9.3 min (11,102 irreducible k-points) on 32 vCPUs.", "Together these used 84 vCPU-hours."]}}